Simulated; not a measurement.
{"formula": "BaMgZn2Al2", "space_group": "P-3m1", "property": "Bader charges", "method": {"name": "r²SCAN, with Bader's analysis of the density", "program": "our DFT code", "known_error": "In our tests on over 100 crystals, our DFT code's and VASP's mean charges of an element differed by 0.01 e in the median, and by about 0.3 e at most, in perchlorates, where our DFT code's match a calculation with all the electrons."}, "notes": ["A Bader charge is not an oxidation state: in a salt it's usually smaller, and in an alloy it also counts how the atoms share the space.", "Our own script averages the atoms' charges, and gives any maximum of the density on a bond between two like atoms of a non-metal or metalloid to those atoms.", "Electrons between the atoms, as in an electride, count as an atom's unless the density has a maximum there."], "structure": {"cell": {"a": 4.465, "c": 7.944}, "sites": [["Ba", "1a", 0, 0, 0], ["Mg", "1b", 0, 0, 0.5], ["Zn", "2d", "1/3", "2/3", 0.3173], ["Al", "2d", "1/3", "2/3", 0.6872]], "relaxed_in": "r²SCAN", "starting_structure": "a calculated one from the Alexandria database"}, "values": {"mean_charges_e": {"Ba": 1.15, "Mg": 1.55, "Zn": -1.4, "Al": 0.05}, "mean_basin_volumes_Å3": {"Ba": 29.9, "Mg": 6.6, "Zn": 28.0, "Al": 22.3}}, "ground_state": {"method": "r²SCAN", "program": "our DFT code", "energy_above_hull_meV_per_atom": 32, "magnetic_order": "none"}, "run_times": {"this_property": ["Our DFT code, r²SCAN single point with Bader charges (6 atoms, 847 k-points): 13 s on 4 vCPUs (AMD EPYC)."]}}